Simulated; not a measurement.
{"formula": "Sc2Ni3Al", "space_group": "P6_3/mmc", "property": "optical response and colour of a metal", "method": {"name": "r²SCAN", "program": "dft", "known_error": "In our tests on 21 metals, its reflectance near 633 nm missed the measured one by 4 percentage points in the median, but by 19 to 28 in copper, TiN and AuAl₂, and in an earlier test by 38 in VN."}, "notes": ["The spectrum is that of independent particles, without local fields or spin–orbit coupling. The free electrons' damping isn't calculated, but taken as 0.1 eV. The transitions between bands are smeared by 0.1 eV, and their lifetimes, which would smooth peaks and dips, are left out.", "A reflectance is a flat surface's at normal incidence, and the colour is that of its mirror reflection in daylight. They and ε are means over polarisations. The film is free-standing and has that mean ε, and the sunlight is AM1.5G. The sphere is far smaller than the wavelength, and a value for a range is a mean over photon energy.", "The lowest plasmon is taken as the first energy at which ε₁ rises through zero with an ε₂ under 2, or under 5 if that zero is sharp. The strongest peak of energy loss can lie far higher. Over 8 eV ε₁ often grazes zero, so the plasmon can be many eV wide, and another zero could have counted. Its energy hasn't been tested against measurement."], "structure": {"cell": {"a": 5.041, "c": 7.775}, "sites": [["Sc", "4f", "1/3", "2/3", 0.0614], ["Ni", "6h", 0.8289, 0.6578, 0.25], ["Al", "2a", 0, 0, 0]], "relaxed_in": "r²SCAN", "starting_structure": "a calculated one from the Open Quantum Materials Database"}, "values": {"unscreened_plasma_energy_of_free_electrons_eV": 3.6, "least_unscreened_plasma_energy_over_polarisations_eV": 3.06, "polarisation_of_plasmon_and_onset": "along c", "lowest_plasmon_eV": 14.17, "interband_onset_eV": null, "reflectance_percent": {"450 nm": 56, "550 nm": 61, "633 nm": 62, "650 nm": 61}, "permittivity_at_633_nm": {"ε1": -7.0, "ε2": 26}, "interband_ε2": {"0.5 eV": 50, "0.75 eV": 45, "1 eV": 34, "1.25 eV": 38, "1.5 eV": 28, "2 eV": 24, "3 eV": 11, "5 eV": 5.6}, "plasmonic_quality_−ε1/ε2_at_633_nm": 0.27, "colour_CIELAB": {"L*": 82, "a*": 0, "b*": 5, "C*": 5}, "sunlight_absorbed_by_an_opaque_piece_percent": 38, "daylight_through_a_10_nm_film_percent": 23, "width_of_hyperbolic_range_eV": 0.0, "absorption_of_a_small_sphere_in_water_um2_per_um3": {"400 to 700 nm": 18, "700 to 1350 nm": 4.5}, "mean_interband_ε2_from_800_to_2500_nm": 38}, "ground_state": {"method": "r²SCAN", "program": "dft", "energy_above_hull_meV_per_atom": 0, "magnetic_order": "none"}, "notes_on_the_results": {"notes": ["The free electrons' plasma energy is 3.60 eV (3.1 across c and 4.5 along c). The plasmon is given for light polarised along c, where the crystal conducts best. With the transitions between bands, the lowest plasmon lies at 14.17 eV, where that polarisation's ε₁ rises through zero and ε₂, with the free electrons' part, is 0.83.", "For light polarised along c, the ε₂ of the transitions between bands is already over 1 at 0.3 eV, the lowest energy that is looked at, so no onset is given. A clear window, in which it stays under 1 just above the plasmon, is looked for only where the plasmon lies under 5 eV.", "At 633 nm, by axis, ε is −9.9 + 28i across c and −1.2 + 21i along c. Depending on the polarisation, it reflects 66% across c and 55% along c, a contrast of 11 points.", "The absorption of a small sphere of it in water has no strong, clear peak between 0.5 and 5 eV, but rises to 96 μm² per μm³ by 5 eV. The sphere's plasmon needs ε₁ near −3.5 and a small ε₂.", "From 0.56 eV to 1.22 eV, ε₁ is negative for one polarisation and positive for another, and that is the widest of several such stretches. But to count as hyperbolic it has to be larger in size than ε₂ in both, and no such range is 0.05 eV wide. Within that stretch it comes nearest at 1.04 eV, where ε is 14 + 40i across c and −20 + 30i along c."]}, "run_times": {"this_property": ["r²SCAN single point with independent-particle optics (12 atoms, 486 k-points, 187 bands, k·p interpolation between the k-points): 2.7 min on 4 vCPUs (AMD EPYC)."]}}